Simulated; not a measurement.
{"formula": "La2Al", "space_group": "P-62m", "property": "relaxed structure and formation energy", "method": {"name": "r²SCAN", "program": "dft", "known_error": "On alloys and other crystals with few anions or none in our tests, it missed measured formation enthalpies by 0.05 eV per atom and volumes by 1.5% on average. Its competing phases and elements may have used any of our builds. Put on one zero, their energies agreed within 0.13 meV per atom in nine of ten, but about one magnetic run in fifty ended in another state."}, "notes": ["A learned potential took the relaxation's first steps, and DFT finished it. No distortion of lower symmetry was looked for, except any that an order of spins or orbitals brings, so the crystal may be unstable against one.", "The hull is built from a list of measured and predicted phases of these elements, in the same method. Most of those were relaxed by a learned potential and then loosely by DFT, which in a few left the potential's cell as it was.", "The states at the Fermi level are averaged over about 0.1 eV.", "A label such as La1 counts that element's sites, in the structure's order.", "The formation energy is relative to double hcp La and fcc Al."], "caution": "Some of these results are doubtful; see the notes after them.", "structure": {"cell": {"a": 8.424, "c": 4.723}, "sites": [["La", "3f", 0.4116, 0, 0], ["La", "3g", 0.739, 0, 0.5], ["Al", "1a", 0, 0, 0], ["Al", "2d", "1/3", "2/3", 0.5]], "relaxed_in": "r²SCAN", "before_relaxation": {"source": "a calculated one from the Alexandria database", "space_group": "P-62m", "cell": {"a": 8.383, "c": 4.631}, "sites": [["La", "3f", 0.4129, 0, 0], ["La", "3g", 0.7322, 0, 0.5], ["Al", "1a", 0, 0, 0], ["Al", "2d", "1/3", "2/3", 0.5]]}}, "values": {"formation_energy_eV_per_atom": -0.28, "energy_above_hull_meV_per_atom": 48, "cohesive_energy_eV_per_atom": 4.1, "band_gap_eV": 0.0, "states_at_fermi_level_per_eV_per_atom": 0.74, "unenhanced_sommerfeld_coefficient_mJ_per_K2_per_mol_of_atoms": 1.74, "density_g_per_cm3": 5.23, "volume_Å3_per_atom": 32.25, "magnetic_order": "ferromagnetic", "kind_of_order_is_decided_in_this_method": false, "net_moment_μB_per_formula_unit": 0.97, "dimensions_of_bonding": 3, "is_polar": false, "nearest_neighbours_Å": {"La–Al": 3.16}, "neighbours": {"La1": "5 Al at 3.47 Å and 6 La (2 at 3.63 and 4 at 3.85 Å)", "La2": "4 Al (2 at 3.16 and 2 at 3.23 Å) and 8 La (2 at 3.63, 2 at 3.81 and 4 at 3.85 Å) [distorted cuboctahedron]", "Al1": "9 La (6 at 3.23 and 3 at 3.47 Å) [tricapped trigonal prism]", "Al2": "9 La (3 at 3.16 and 6 at 3.47 Å)"}, "lowest_mixture_of_other_formulas": [{"formula": "La3Al", "space_group": "P6_3/mmc", "share_of_atoms": 0.667, "formation_energy_eV_per_atom": -0.259, "structure_is_from": "the Materials Project"}, {"formula": "LaAl", "space_group": "Cmcm", "share_of_atoms": 0.333, "formation_energy_eV_per_atom": -0.466, "structure_is_from": "the Materials Project"}], "energy_above_that_mixture_meV_per_atom": 48}, "notes_on_the_results": {"notes": ["Another structure of this formula, one built by analogy with a form of Pr₂Al, in space group Pnma, lies 31 meV per atom below the crystal. That structure has a formation energy of −0.311 eV per atom and 30.7 Å³ per atom, and is listed with 12 atoms in its primitive cell. On its own mesh of k-points, that structure's gap is zero in r²SCAN.", "The magnetic order is undecided, since the lowest states are too close to rank with confidence. DFT often gives a metal weak moments that the real one lacks, so this one's may not be real."]}, "run_times": {"relaxation_and_ground_state": ["The learned potential PET-MAD, first guess at the structure, which DFT may not use (9 atoms): 12 s on 4 vCPUs (Intel Xeon).", "r²SCAN single point, 6 runs (9 atoms): from 14 s (200 k-points, light settings) to 1.7 min (396 k-points, spin-polarised) on 4 vCPUs (Intel Xeon), summing to 5.1 min.", "r²SCAN single point, 5 runs (spin-polarised): from 13 s (18 atoms, 100 k-points, light settings) to 1.8 min (18 atoms, 144 k-points, light settings) on 16 vCPUs, summing to 3.8 min.", "r²SCAN relaxation, 3 runs (spin-polarised): from 46 s (9 atoms, 200 k-points, 5 steps) to 6.4 min (18 atoms, 198 k-points, 5 steps) on 16 vCPUs, summing to 8.2 min.", "r²SCAN single point with band energies (9 atoms, 396 k-points, bands at 88 k-points, spin-polarised): 49 s on 16 vCPUs (Intel Xeon).", "Together these used 3.7 vCPU-hours."]}}